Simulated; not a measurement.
{"formula": "SiO2", "space_group": "P3_221", "property": "a dopant's or impurity's charge states, levels and formation energy", "of": {"defect": "K on Si's site"}, "series": ["Guests on Si's site in SiO2 (P3_221)", "K on Si's site in different crystals"], "results": {"r²SCAN": {"method": {"name": "r²SCAN supercell at one k-point, searched from several starting structures in PBEsol, corrected for its size, and set against HSE06's band edges", "program": "VASP 6.6.1 for the supercells and the alignment of the band edges, and our DFT code for the host's permittivities, gap in HSE06 and competing phases, with our own scripts for the search, the relaxations and the size correction", "known_error": "As it's run here, against 16 measured levels of s and p elements on a site (12 in Si or Ge), this method was 0.09 eV off on average, or 7% of the gap (34% at worst), where guessing mid-gap is 31% off. That passed our mark. It gave no value for 2 more. The tests of the method as it's run here weren't blind: the calculation, and our rules for which values count, were refined after results on those cases had been seen, though nothing was fitted to them. Formation energies were checked only for 8 interstitial 3d metals in Si, and were 0.43 eV (16%) from measured ones on average, and mostly too low.", "formation_energies": "They are VASP's, and aren't shifted to our DFT code's, since no repeat in that code gave one. Only one of the host's elements is set by our DFT code's formation energy of the host. VASP's PAW files here are lighter, and on 247 binary compounds such files' formation energies differed from our DFT code's by 2% on average, but by up to 0.6 eV an ion in oxides."}, "values": {"stable_charges": null, "transition_levels": null, "formation_energy_with_fermi_level_at_valence_band_top_eV": null, "formation_energy_with_fermi_level_in_mid_gap_eV": null}}, "HSE06": {"method": {"name": "HSE06 supercell at one k-point, with the atoms relaxed from where r²SCAN left them after a search in PBEsol, and also from where the other hybrid did, and corrected for its size", "program": "Our DFT code, after the semilocal runs in VASP 6.6.1, with our own scripts for the search, the relaxations and the size correction", "known_error": "As it's run here, against 18 measured levels of s and p elements on a site (13 in Si or Ge), this method was 0.08 eV off on average, or 9% of the gap (36% at worst), and mostly too high, where guessing mid-gap is 32% off. That passed our mark. The tests of the method as it's run here weren't blind: the calculation, and our rules for which values count, were refined after results on those cases had been seen, though nothing was fitted to them."}, "values": {"stable_charges": null, "transition_levels": null}}, "DD-RSH-CAM": {"method": {"name": "DD-RSH-CAM supercell at one k-point, with the atoms relaxed from where r²SCAN left them after a search in PBEsol, and also from where the other hybrid did, and corrected for its size", "program": "Our DFT code, after the semilocal runs in VASP 6.6.1, with our own scripts for the search, the relaxations and the size correction", "known_error": "As it's run here, against 16 measured levels of s and p elements on a site (13 in Si or Ge), this method was 0.10 eV off on average, or 10% of the gap (42% at worst), and mostly too high, where guessing mid-gap is 31% off. That passed our mark. It gave no value for 2 more. The tests of the method as it's run here weren't blind: the calculation, and our rules for which values count, were refined after results on those cases had been seen, though nothing was fitted to them."}, "values": {"stable_charges": null, "transition_levels": null}}}, "explaining_quantities": {"about": "These are for the first supercell, and the charges that came out stable, except those whose energy is only an estimate. Each functional relaxes from the last one's structure, and stops once it's predicted to gain under 8 meV more (16 in r²SCAN, after its first step), so distances may be a few hundredths of an Å off its own minimum, or still the last one's. One k-point can split bonds that should be equal, by as much as 6% for a soft centre in a narrow gap, and so a splitting of that size doesn't show a real distortion. A guest's move off its site may be false too. Orbitals are Kohn–Sham ones at the supercell's one k-point, which misses the band edges, and count from that functional's own valence-band top with no correction for the cell's charge, so they aren't transition levels. The nearest atoms needn't all be bonded.", "host_band_edges_on_r²SCAN's_structure_with_the_mean_potentials_aligned": {"r²SCAN": {"valence_band_top_eV": 0.0, "conduction_band_bottom_eV": 6.6}, "HSE06": {"valence_band_top_eV": -0.89, "conduction_band_bottom_eV": 6.9}}, "r²SCAN": {"moments_and_shares": "within VASP's atomic spheres", "nearest_atoms_of_the_replaced_atom_Å": {"O": [1.61, 1.61, 1.62, 1.62]}, "by_charge": {"+2": {"is_settled": false, "nearest_atoms_Å": {"O": [2.54, 2.55, 2.55, 2.59, 2.71, 2.72, 2.79, 2.89, 3.13], "Si": [3.09, 3.14]}, "guest_off_its_site_Å": 1.97, "largest_move_of_a_host_atom_Å": 1.33, "the_cell's_moment_μB": 1, "moment_on_the_guest_μB": 0.0, "highest_filled_orbital": {"eV": 1.2, "percent_on_the_guest": 0}, "lowest_empty_orbital": {"eV": 2.24, "percent_on_the_guest": 1}}, "0": {"is_settled": false, "nearest_atoms_Å": {"O": [2.43, 2.61, 2.64, 2.65, 2.65, 2.66, 2.77]}, "guest_off_its_site_Å": 1.77, "largest_move_of_a_host_atom_Å": 1.15, "the_cell's_moment_μB": 1, "moment_on_the_guest_μB": 0.0, "highest_filled_orbital": {"eV": 0.91, "percent_on_the_guest": 0}, "lowest_empty_orbital": {"eV": 2.33, "percent_on_the_guest": 1}}, "-1": {"is_settled": false, "nearest_atoms_Å": {"O": [2.36, 2.59, 2.64, 2.65, 2.66, 2.67, 2.77]}, "guest_off_its_site_Å": 1.76, "largest_move_of_a_host_atom_Å": 1.16, "the_cell's_moment_μB": 0, "highest_filled_orbital": {"eV": 2.12, "percent_on_the_guest": 1}, "lowest_empty_orbital": {"eV": 5.51, "percent_on_the_guest": 1}}, "-2": {"is_settled": false, "nearest_atoms_Å": {"O": [2.36, 2.37, 2.45, 2.45]}, "guest_off_its_site_Å": 0.41, "percent_of_the_trapped_carrier_on_the_guest": 4}, "-3": {"is_settled": false, "nearest_atoms_Å": {"O": [2.39, 2.39, 2.52, 2.52]}, "guest_off_its_site_Å": 0.36, "largest_move_of_a_host_atom_Å": 1.1, "the_cell's_moment_μB": 0, "highest_filled_orbital": {"eV": 1.72, "percent_on_the_guest": 5}, "lowest_empty_orbital": {"eV": 6.99, "percent_on_the_guest": 3}}}}, "HSE06": {"moments_and_shares": "Hirshfeld's and Voronoi's, in our DFT code", "nearest_atoms_of_the_replaced_atom_Å": {"O": [1.61, 1.61, 1.61, 1.61]}, "by_charge": {"+2": {"is_settled": false, "nearest_atoms_Å": {"O": [2.54, 2.54, 2.54, 2.58, 2.68, 2.71, 2.8, 2.97, 3.11], "Si": [3.1, 3.12]}, "guest_off_its_site_Å": 1.98, "largest_move_of_a_host_atom_Å": 1.38, "the_cell's_moment_μB": 1, "moment_on_the_guest_μB": 0.01, "highest_filled_orbital": {"eV": 1.24, "percent_on_the_guest": 0}, "lowest_empty_orbital": {"eV": 3.72, "percent_on_the_guest": 1}}, "+1": {"is_settled": false, "nearest_atoms_Å": {"O": [2.5, 2.55, 2.56, 2.62, 2.64, 2.72, 2.85, 3.03], "Si": [3.05]}, "guest_off_its_site_Å": 1.96, "largest_move_of_a_host_atom_Å": 1.42, "the_cell's_moment_μB": 0, "highest_filled_orbital": {"eV": 0.82, "percent_on_the_guest": 1}, "lowest_empty_orbital": {"eV": 7.02, "percent_on_the_guest": 0}}, "-1": {"is_settled": false, "nearest_atoms_Å": {"O": [2.34, 2.59, 2.62, 2.64, 2.66, 2.68, 2.78]}, "guest_off_its_site_Å": 1.74, "largest_move_of_a_host_atom_Å": 1.14, "the_cell's_moment_μB": 0, "highest_filled_orbital": {"eV": 2.14, "percent_on_the_guest": 1}, "lowest_empty_orbital": {"eV": 7.5, "percent_on_the_guest": 1}}, "-3": {"is_settled": false, "nearest_atoms_Å": {"O": [2.38, 2.39, 2.4, 2.4]}, "guest_off_its_site_Å": 0.4, "largest_move_of_a_host_atom_Å": 1.19, "the_cell's_moment_μB": 0, "highest_filled_orbital": {"eV": 2.05}, "lowest_empty_orbital": {"eV": 8.47, "percent_on_the_guest": 1}}}}, "DD-RSH-CAM": {"moments_and_shares": "Hirshfeld's and Voronoi's, in our DFT code", "nearest_atoms_of_the_replaced_atom_Å": {"O": [1.59, 1.59, 1.59, 1.59]}, "by_charge": {"+3": {"is_settled": false, "nearest_atoms_Å": {"O": [2.46, 2.52, 2.6, 2.61, 2.63, 2.7, 2.77], "Si": [3.07]}, "guest_off_its_site_Å": 2.15, "largest_move_of_a_host_atom_Å": 1.75, "moment_on_the_guest_μB": 0.01, "highest_filled_orbital": {"eV": 0.21, "percent_on_the_guest": 0}, "lowest_empty_orbital": {"eV": 6.05, "percent_on_the_guest": 0}}, "+2": {"is_settled": false, "nearest_atoms_Å": {"O": [2.49, 2.52, 2.53, 2.53, 2.66, 2.72, 2.8, 3.07, 3.08], "Si": [3.08]}, "guest_off_its_site_Å": 2.03, "largest_move_of_a_host_atom_Å": 1.5, "the_cell's_moment_μB": 1, "moment_on_the_guest_μB": 0.01, "highest_filled_orbital": {"eV": 1.18, "percent_on_the_guest": 0}, "lowest_empty_orbital": {"eV": 8.13, "percent_on_the_guest": 1}}, "+1": {"is_settled": false, "nearest_atoms_Å": {"O": [2.48, 2.5, 2.51, 2.6, 2.66, 2.7, 2.92, 3.02], "Si": [3.01]}, "guest_off_its_site_Å": 2.03, "largest_move_of_a_host_atom_Å": 1.21, "the_cell's_moment_μB": 0, "highest_filled_orbital": {"eV": 0.8, "percent_on_the_guest": 1}, "lowest_empty_orbital": {"eV": 11.01, "percent_on_the_guest": 1}}, "-1": {"is_settled": false, "nearest_atoms_Å": {"O": [2.38, 2.46, 2.49, 2.65, 2.69, 2.7, 2.9]}, "guest_off_its_site_Å": 1.57, "moment_on_the_guest_μB": 0.01, "highest_filled_orbital": {"eV": 2.62, "percent_on_the_guest": 0}, "lowest_empty_orbital": {"eV": 7.86, "percent_on_the_guest": 1}}, "-2": {"is_settled": false, "nearest_atoms_Å": {"O": [2.33, 2.36, 2.4, 2.48]}, "guest_off_its_site_Å": 0.44, "largest_move_of_a_host_atom_Å": 1.3, "the_cell's_moment_μB": 1, "moment_on_the_guest_μB": 0.01, "highest_filled_orbital": {"eV": 2.35, "percent_on_the_guest": 1}, "lowest_empty_orbital": {"eV": 7.5}}, "-3": {"is_settled": false, "nearest_atoms_Å": {"O": [2.35, 2.35, 2.37, 2.37]}, "guest_off_its_site_Å": 0.36, "largest_move_of_a_host_atom_Å": 1.13, "the_cell's_moment_μB": 0, "highest_filled_orbital": {"eV": 2.34}, "lowest_empty_orbital": {"eV": 11.65, "percent_on_the_guest": 1}}}}}, "structure": {"host": {"relaxed_in": "r²SCAN", "relaxed_by": "our DFT code", "cell": {"a": 4.92, "c": 5.416}, "sites": [["Si", "3a", 0.4689, 0, "2/3"], ["O", "6c", 0.1439, 0.7308, 0.5489]], "starting_structure": "a measured one from the Crystallography Open Database"}, "defect_in_r²SCAN": {"supercell_vectors_Å": [[-4.92, -8.521, 0.0], [-9.839, 0.0, 0.0], [0.0, 0.0, -10.832]], "the_16_nearest_atoms_from_the_guest_by_charge_Å": {"+2, not settled": [["O", 1.46, -2.07, 0.2], ["O", 1.61, 0.3, 1.95], ["O", -2.4, 0.73, -0.44], ["O", 2.54, 0.47, -0.22], ["O", -0.49, 1.88, -1.88], ["O", -0.19, -1.84, -1.99], ["O", -2.08, -0.69, 1.72], ["O", 0.47, 2.58, 1.21], ["Si", -1.93, 2.12, -1.16], ["O", 2.86, 0.43, 1.2], ["Si", 0.92, -2.75, -1.2], ["Si", 1.05, 1.78, 2.49], ["Si", -3.23, -0.06, 0.72], ["Si", -1.54, -2.06, 2.43], ["O", -0.09, -1.85, 3.09], ["O", -1.75, 3.24, -0.01]], "0, not settled": [["O", 1.02, 0.21, 2.19], ["O", -0.42, -1.9, -1.74], ["O", -2.53, 0.48, -0.56], ["O", 2.63, -0.07, -0.28], ["O", -0.64, 1.69, -1.93], ["O", 1.39, -2.23, 0.4], ["O", -2.09, -0.98, 1.53], ["O", 0.03, 2.7, 1.46], ["Si", 0.76, -2.83, -0.96], ["Si", -2.1, 1.88, -1.27], ["O", 2.99, -0.36, 1.09], ["Si", 0.73, 1.75, 2.6], ["O", 1.89, 1.84, -2.04], ["Si", -3.28, -0.33, 0.63], ["Si", 3.05, 1.43, -0.98], ["Si", 0.56, 1.93, -2.99]], "-1, not settled": [["O", 0.8, 0.18, 2.22], ["O", 2.56, -0.1, -0.33], ["O", 1.32, -2.25, 0.38], ["O", -2.54, 0.48, -0.58], ["O", -0.48, -1.94, -1.76], ["O", -0.67, 1.69, -1.96], ["O", -2.08, -1.01, 1.51], ["O", -0.04, 2.7, 1.48], ["Si", 0.72, -2.84, -0.98], ["Si", -2.12, 1.88, -1.29], ["Si", 0.64, 1.67, 2.61], ["O", 1.87, 1.82, -2.05], ["Si", -3.27, -0.35, 0.62], ["O", 3.23, -0.61, 0.92], ["Si", 3.02, 1.36, -0.99], ["Si", 0.54, 1.92, -3.0]], "-2, not settled": [["O", -1.68, -1.29, -1.04], ["O", 1.47, 0.53, -1.78], ["O", -1.42, 1.88, 0.66], ["O", 1.49, 0.05, 1.95], ["O", 1.86, -2.43, 0.69], ["Si", 1.92, -1.45, 2.05], ["Si", -0.96, -2.35, -1.91], ["O", -1.5, -1.74, 2.23], ["O", 0.66, -2.26, -2.26], ["Si", 1.88, 1.99, -2.01], ["O", 0.74, 2.55, 2.16], ["Si", -0.81, 2.79, 1.87], ["O", 1.79, 3.02, -0.7], ["O", -1.53, 2.34, -2.3], ["O", -3.48, -0.57, 1.03], ["O", -3.47, 1.15, -1.12]], "-3, not settled": [["O", -1.46, -1.79, -0.6], ["O", -1.44, 1.82, 0.58], ["O", 1.47, 0.02, 2.05], ["O", 1.47, 0.0, -2.05], ["O", 1.87, -2.43, 0.72], ["O", 1.86, 2.45, -0.72], ["Si", 1.9, -1.51, 2.11], ["Si", 1.9, 1.53, -2.11], ["Si", -0.89, -2.66, -1.75], ["Si", -0.88, 2.68, 1.75], ["O", 0.7, -2.48, -2.15], ["O", 0.7, 2.5, 2.16], ["O", -1.56, -2.2, 2.26], ["O", -1.55, 2.21, -2.26], ["O", -3.43, 0.96, -1.01], ["O", -3.44, -0.94, 1.01]]}}}, "notes": {"on all the methods": ["Charges from +3 to −3 were calculated, in a supercell of 72 atoms whose images lie 9.8 Å apart. There, at one mean-value k-point, away from Γ, VASP relaxed 44 defect structures with PBEsol, and then, with r²SCAN, the best at each charge that the defect held. A relaxation stops, often at its first step in the second functional, once it is predicted to gain under 4 meV more in the first or 8 meV in the second (16 after its first step), and that gain is counted. One that runs out of steps may have up to 50 meV left. The size correction (after Kumagai and Oba) uses a static permittivity of 4.4 to 4.6 by axis.", "Only the nearest neighbours are listed, so longer bonds may be left out.", "Every value leaves out spin–orbit coupling, which in r²SCAN hardly changes the host's gap.", "The host was relaxed with its symmetry kept. On a coarser k-mesh that both codes took, VASP's gap with the supercell's PAW files differs from our DFT code's in HSE06 by −0.005 eV (−0.1%), and in DD-RSH-CAM by −0.001 eV (+0.0%).", "DD-RSH-CAM's share of exact exchange comes from the electronic permittivity in r²SCAN, and wasn't made self-consistent. Fitted to the screening in the random-phase approximation on r²SCAN's bands, its inverse range is 1.42 Å⁻¹.", "The search can miss a lower structure. In the quickest 59 settled defects of a random sample, twelve further random starting structures at each charge that they held lowered the least energy at some Fermi level by over 0.1 eV in 8, in r²SCAN's first supercell, and by up to 1.3 eV (26% of that gap). This record's search had no such random structures.", "To scale any error here, 0.1 eV is 1.3% of this crystal's gap in HSE06. The tests and other runs of ours that the methods' notes cite mostly used earlier builds of the programs."], "on r²SCAN": ["The band edges are HSE06's, by our DFT code, 7.8 eV apart, with the top placed by VASP. Aligned by the mean electrostatic potential, HSE06's valence-band top lies 0.89 eV below r²SCAN's, and its conduction-band bottom 0.30 eV above r²SCAN's, whose gap is 6.60 eV with the supercell's settings. Unless it is said below, a deep level stays put while those edges move, so its depth changes by that edge's shift.", "The defect's levels aren't settled, since at a charge of +3 and +1 a rearrangement reached the far half of the cell. Started from the same rearrangement, the perfect supercell gains nothing that matters in PBEsol, so the rearrangement is the defect's own, and reaches too far for this cell.", "The study goes on without counting those runs of the defect, so none of the numbers below is settled. As the Fermi level rises through the gap, the defect's charge goes from +2 to 0, then −1, then −2, then −3. (+2/0) lies 2.00 eV above the valence-band top and 5.79 eV below the conduction-band bottom. It takes more than one electron at once (negative U), and there the charge +1 lies 0.69 eV higher. (0/−1) lies 3.20 eV above the valence-band top and 4.59 eV below the conduction-band bottom. (−1/−2) isn't settled: it comes out 3.49 eV above the valence-band top and 4.30 eV below the conduction-band bottom, but would move towards the trapped hole's level by as much as that one is too deep. That comes from the closed shell's own orbital, counted from the band edge, which avoids the self-interaction that spreads such a carrier. This level moves with that edge, so HSE06's shift is no part of its depth.", "At a charge of −3, it has 4 O at 2.39 to 2.52 Å, where Si had 4 O at 1.61 Å, and lies 0.4 Å off the site, and 4 O atoms have moved 1.1 Å away from the defect's site. At a charge of −1, it has 7 O at 2.36 to 2.77 Å, where Si had 4 O at 1.61 Å (of which 1 O is now 3.41 Å away), and lies 1.8 Å off the site, and 5 O atoms have moved 1.0 to 1.2 Å off their sites, and two O have formed a bond of 1.50 Å. At a charge of 0, with one unpaired electron and 86% of the atoms' spin on two O, it has 7 O at 2.43 to 2.77 Å, where Si had 4 O at 1.61 Å (of which 1 O is now 3.20 Å away), and lies 1.8 Å off the site, and 7 O atoms have moved 0.9 to 1.2 Å off their sites, and two O have formed a bond of 1.44 Å. At a charge of +2, with one unpaired electron and 82% of the atoms' spin on one O, it has 8 O at 2.54 to 2.89 Å and 1 Si at 3.09 Å, where Si had 4 O at 1.61 Å (of which 1 O is now 3.13 Å away), and lies 2.0 Å off the site, and 5 O atoms have moved 1.0 to 1.3 Å off their sites, and two O have formed a bond of 1.45 Å. At a charge of −2 the defect has the trapped hole. 85% of its orbital is on one O, with 7% on another O nearby. The first O's bond to Si, of 1.55 Å, lengthens by 0.08 Å, and its bond to K, of 2.39 Å, lengthens by 0.06 Å. A bond breaks between one O and one Si, which part from 2.04 to 2.84 Å.", "Where the energy is below zero, the defect would form until it had moved the Fermi level.", "At a charge of 0 the defect can capture an electron from the conduction-band bottom, which frees 4.59 eV. Its luminescence isn't settled, since its levels aren't, so these numbers are only for information. The atoms then move, by 2.7 amu^½ Å in mass-weighted distance, and give 1.55 eV to phonons, so the emission peaks at 3.04 eV. Of that relaxation, 0.39 eV is the correction for the cell's size, mostly for the ions' polarisation beyond it. The motion and its forces are only those within the cell. By the forces that set off that motion, the phonons' mean energy is 83 meV, and so the Huang–Rhys factor is 19. That makes the band 0.84 eV wide at half its height in the cold, and 0.88 eV at 300 K. The two states' parabolas cross 1.5 eV up, which is the classical barrier to capture without light. Any error in HSE06's gap passes into these energies.", "At a charge of +3, +1 and −1 at least one starting structure didn't settle, or moved atoms too far out for this cell, and is left out. The spin isn't settled, since with two unpaired electrons the charge of −1 lies only about 0.14 eV higher than with none. At a charge of 0, −1 and −3 even the tetrahedra far from the defect turn, though they keep their bonds, so the energy there depends more than usual on the cell's size.", "These further numbers aren't settled. States at a charge of +3 and +1 aren't counted, since a rearrangement reached the far half of the cell. If they are counted, then by r²SCAN's own states, at +3, +2, +1, 0, −1, −2 and −3, without the trapped one, (+3/+1) lies 2.00 eV above the valence-band top, and (+1/−1) lies 3.23 eV above the valence-band top.", "The chemical potentials rest on energies at 0 K in r²SCAN, by our DFT code, of the elements, the host and any competing phases, each relaxed within its symmetry and searched for lower magnetic states in small cells. Those phases were picked from lists of known and predicted crystals by earlier calculations and learned potentials' estimates, so one may have been missed. Unmeasured cells that seem to be only the host with a little of the guest weren't counted.", "The potentials depend on a compound of which our lists have no measured structure. If it isn't really so stable, the defect would usually cost less.", "At a charge of +2 it has moved so far that it is really an interstitial beside a vacancy.", "This K has no valence electron left to give once the defect's charge is −3, so at −1 the further holes are on the host's atoms."], "on HSE06": ["The defect's levels aren't settled, since at a charge of +3 and +1 a rearrangement reached the far half of the cell. Started from the same rearrangement, the perfect supercell gains nothing that matters in PBEsol, so the rearrangement is the defect's own, and reaches too far for this cell. The study goes on without counting those runs of the defect, so none of the numbers below is settled.", "Our DFT code then relaxed the perfect cell and 18 of the defect's structures in HSE06, on the same lattice. The perfect cell's atoms moved by up to 0.02 Å, which gained 0.04 eV, and the defect's structures were given the same moves beforehand. The valence-band top and the gap of 7.82 eV are HSE06's by our DFT code for the crystal's own cell, whose atoms were relaxed likewise, but on a k-mesh and with its symmetry kept. That widened the gap by 0.03 eV.", "At each structure's end our DFT code searched for a lower electronic state, with the net spin free. The atoms were held in that search, so it can miss a state that is lower only once they have moved. For the states that count it found none more than 0.03 eV lower.", "At a charge of +3 the defect was also relaxed from the structure and spin that it has in DD-RSH-CAM, which gave no clearly lower state that it holds tightly. At a charge of +2 the defect was also relaxed from the structure and spin that it has in DD-RSH-CAM, which gave no clearly lower state that it holds tightly. At a charge of +1 the defect was also relaxed from the structure and spin that it has in DD-RSH-CAM, which gave no clearly lower state that it holds tightly. At a charge of 0 the defect was also relaxed from the structure and spin that it has in DD-RSH-CAM, which gave the state that counts, whose gain on relaxing is from there. At a charge of −1 the defect was also relaxed from the structure and spin that it has in DD-RSH-CAM, which gave no clearly lower state that it holds tightly. At a charge of −2 the defect was also relaxed from the structure and spin that it has in DD-RSH-CAM, which gave no clearly lower state that it holds tightly. At a charge of −3 the defect was also relaxed from the structure and spin that it has in DD-RSH-CAM, which gave no clearly lower state that it holds tightly.", "It takes more than one electron at once (negative U), and there the charge −2 lies 0.26 eV higher.", "That study's energy at a charge of −2 isn't plain r²SCAN's, whose self-interaction tends to spread a carrier. The trapped hole's energy is taken from its orbital, as calculated in the same structure without that carrier.", "At a charge of −3, it has 4 O at 2.39 Å, where Si had 4 O at 1.61 Å, and lies 0.4 Å off the site, and 2 O atoms have moved 1.2 Å away from the defect's site. At a charge of −1, it has 7 O at 2.34 to 2.78 Å, where Si had 4 O at 1.61 Å (of which 1 O is now 3.38 Å away), and lies 1.7 Å off the site, and 5 O atoms have moved 1.0 to 1.1 Å off their sites, and two O have formed a bond of 1.46 Å. At a charge of +1, it has 8 O at 2.50 to 3.03 Å and 1 Si at 3.05 Å, where Si had 4 O at 1.61 Å and 1 Si at 3.06 Å (of which 1 O is now 3.42 Å away), and lies 2.0 Å off the site, and 4 O atoms have moved 1.1 to 1.4 Å off their sites, and two O have formed a bond of 1.44 Å. At a charge of +2, with one unpaired electron and 85% of the atoms' spin on one O, it has 8 O at 2.54 to 2.97 Å, where Si had 4 O at 1.61 Å (of which 1 O is now 3.11 Å away), and lies 2.0 Å off the site, and 4 O atoms have moved 1.1 to 1.4 Å off their sites, and two O have formed a bond of 1.42 Å.", "The defect's own relaxation in HSE06 gained 0.13 eV at +3, 0.08 eV at +2, 2.71 eV at +1, 0.50 eV at 0, 0.08 eV at −1, 0.04 eV at −2 and 0.26 eV at −3. Methods can differ by half an eV or more on such a carrier, even on one structure.", "At a charge of −2 the defect can capture an electron from the conduction-band bottom, which frees 3.62 eV. Its luminescence isn't settled, since its levels aren't, so these numbers are only for information. The atoms then move, by 4.7 amu^½ Å in mass-weighted distance, and give 1.32 eV to phonons, so the emission peaks at 2.30 eV. Of that relaxation, 0.38 eV is the correction for the cell's size, mostly for the ions' polarisation beyond it. The motion and its forces are only those within the cell. By the forces that set off that motion, the phonons' mean energy is 98 meV, and so the Huang–Rhys factor is 13. That makes the band 0.85 eV wide at half its height in the cold, and 0.87 eV at 300 K. The two states' parabolas cross 1.00 eV up, which is the classical barrier to capture without light. Any error in HSE06's gap passes into these energies. This capture is at the level (−2/−3), 4.20 eV above the valence-band top and 3.62 eV below the conduction-band bottom. That isn't among the levels above, since the state at a charge of −2 misses being stable by 0.26 eV where it comes nearest. In that state, with one unpaired electron and 83% of the atoms' spin on one O, it has 4 O at 2.34 to 2.46 Å, where Si had 4 O at 1.61 Å, and lies 0.4 Å off the site, and 4 O atoms have moved 0.9 to 1.2 Å away from the defect's site.", "At a charge of +3, +1 and −1 at least one starting structure didn't settle, or moved atoms too far out for this cell, and is left out. At a charge of +1, −1 and −3 even the tetrahedra far from the defect turn, though they keep their bonds, so the energy there depends more than usual on the cell's size.", "These further numbers aren't settled. States at a charge of +3 and +1 aren't counted, since a rearrangement reached the far half of the cell before the hybrid's own relaxation. If they are counted, then by HSE06's own states, at +3, +2, +1, 0, −1, −2 and −3, (+3/+1) lies 2.12 eV above the valence-band top, and (+1/−1) lies 3.32 eV above the valence-band top.", "At a charge of +1 and +2 it has moved so far that it is really an interstitial beside a vacancy.", "This K has no valence electron left to give once the defect's charge is −3, so at −1 and +1 the further holes are on the host's atoms."], "on DD-RSH-CAM": ["The defect's levels aren't settled, since at a charge of +3 and +1 a rearrangement reached the far half of the cell. Started from the same rearrangement, the perfect supercell gains nothing that matters in PBEsol, so the rearrangement is the defect's own, and reaches too far for this cell. The study goes on without counting those runs of the defect, so none of the numbers below is settled.", "Our DFT code then relaxed the perfect cell and 18 of the defect's structures in DD-RSH-CAM, on the same lattice. The perfect cell's atoms moved by up to 0.10 Å, which gained 1.10 eV, and the defect's structures were given the same moves beforehand. The valence-band top and the gap of 10.96 eV are DD-RSH-CAM's by our DFT code for the crystal's own cell, whose atoms were relaxed likewise, but on a k-mesh and with its symmetry kept. That widened the gap by 0.13 eV. DD-RSH-CAM's share of exact exchange falls from 100% at short range to 42% at long range, which is the inverse of the crystal's electronic permittivity, and is half way between at 0.3 Å.", "At each structure's end our DFT code searched for a lower electronic state, with the net spin free. The atoms were held in that search, so it can miss a state that is lower only once they have moved. For the states that count it found none more than 0.03 eV lower.", "At a charge of +3 the defect was also relaxed from the structure and spin that it has in HSE06, which gave no clearly lower state that it holds tightly. At a charge of +2 the defect was also relaxed from the structure and spin that it has in HSE06, which gave no clearly lower state that it holds tightly. At a charge of +1 the defect was also relaxed from the structure and spin that it has in HSE06, which gave the state that counts, whose gain on relaxing is from there. At a charge of 0 the defect was also relaxed from the structure and spin that it has in HSE06, which gave no clearly lower state that it holds tightly. At a charge of −1 the defect was also relaxed from the structure and spin that it has in HSE06, which gave no clearly lower state that it holds tightly. At a charge of −2 the defect was also relaxed from the structure and spin that it has in HSE06, which gave no clearly lower state that it holds tightly. At a charge of −3 the defect was also relaxed from the structure and spin that it has in HSE06, which gave no clearly lower state that it holds tightly.", "That puts (+2/0) 5.79 eV, (0/−1) 4.59 eV and (−2/−3) 2.90 eV below HSE06's conduction-band bottom. That study's energy at a charge of −2 isn't plain r²SCAN's, whose self-interaction tends to spread a carrier. The trapped hole's energy is taken from its orbital, as calculated in the same structure without that carrier.", "At a charge of −3, it has 4 O at 2.36 Å, where Si had 4 O at 1.59 Å, and lies 0.4 Å off the site, and 4 O atoms have moved 0.9 to 1.1 Å away from the defect's site. At a charge of −2, with one unpaired electron and 88% of the atoms' spin on one O, it has 4 O at 2.33 to 2.48 Å, where Si had 4 O at 1.59 Å, and lies 0.4 Å off the site, and 2 O atoms have moved 1.0 to 1.3 Å away from the defect's site. At a charge of −1, with two unpaired electrons and 89% of the atoms' spin on two O, it has 6 O at 2.38 to 2.70 Å, where Si had 4 O at 1.59 Å (of which 1 O is now 3.26 Å away), and lies 1.6 Å off the site, and 2 O atoms have moved 1.1 to 1.2 Å off their sites. At a charge of +1, it has 8 O at 2.48 to 3.02 Å and 1 Si at 3.01 Å, where Si had 4 O at 1.59 Å and 1 Si at 3.06 Å (of which 1 O is now 3.41 Å away), and lies 2.0 Å off the site, and 3 O atoms have moved 1.0 to 1.2 Å off their sites, and two O have formed a bond of 1.40 Å. At a charge of +2, with one unpaired electron and 89% of the atoms' spin on one O, it has 7 O at 2.49 to 2.80 Å, where Si had 4 O at 1.59 Å (of which 1 O is now 3.08 Å away), and lies 2.0 Å off the site, and one O atom has moved 1.5 Å off its site, and two O have formed a bond of 1.38 Å.", "The defect's own relaxation in DD-RSH-CAM gained 0.83 eV at +3, 0.84 eV at +2, 0.53 eV at +1, 1.50 eV at 0, 1.70 eV at −1, 0.44 eV at −2 and 0.99 eV at −3. Methods can differ by half an eV or more on such a carrier, even on one structure.", "At a charge of +1 the defect can capture an electron from the conduction-band bottom, which frees 5.63 eV. Its luminescence isn't settled, since its levels aren't, so these numbers are only for information. The atoms then move, by 17.1 amu^½ Å in mass-weighted distance, and give 4.74 eV to phonons, so the emission peaks at 0.89 eV. Of that relaxation, 0.36 eV is the correction for the cell's size, mostly for the ions' polarisation beyond it. The motion and its forces are only those within the cell. By the forces that set off that motion, the phonons' mean energy is 91 meV, and so the Huang–Rhys factor is 52. That makes the band 1.55 eV wide at half its height in the cold, and 1.60 eV at 300 K. The two states' parabolas cross 0.04 eV up, which is the classical barrier to capture without light. Any error in DD-RSH-CAM's gap passes into these energies. This capture is at the level (+1/0), 5.34 eV above the valence-band top and 5.63 eV below the conduction-band bottom. That isn't among the levels above, since the state at a charge of 0 misses being stable by 0.17 eV where it comes nearest. In that state, with one unpaired electron and 89% of the atoms' spin on one O, it has 8 O at 2.44 to 2.93 Å, where Si had 4 O at 1.59 Å (of which 1 O is now 3.36 Å away), and lies 1.9 Å off the site, and 4 O atoms have moved 0.9 to 1.0 Å off their sites, and two O have formed a bond of 1.41 Å.", "At a charge of +3, +1 and −1 at least one starting structure didn't settle, or moved atoms too far out for this cell, and is left out. At a charge of +1, −1 and −2 even the tetrahedra far from the defect turn, though they keep their bonds, so the energy there depends more than usual on the cell's size.", "These further numbers aren't settled. States at a charge of +3 and +1 aren't counted, since a rearrangement reached the far half of the cell before the hybrid's own relaxation. If they are counted, then by DD-RSH-CAM's own states, at +3, +2, +1, 0, −1, −2 and −3, (+3/+1) lies 4.33 eV above the valence-band top, and (+1/−1) lies 5.19 eV above the valence-band top.", "At a charge of +1 and +2 it has moved so far that it is really an interstitial beside a vacancy.", "This K has no valence electron left to give once the defect's charge is −3, so at +1 the further holes are on the host's atoms."]}, "run_times": ["HSE06 single point, with a search for lower states, in our DFT code (72 atoms): 142 s on 8 vCPUs (AMD EPYC).", "HSE06 relaxation, with a search for lower states, in our DFT code (72 atoms): 133 s on 8 vCPUs (AMD EPYC).", "HSE06 band edges of the host in our DFT code (9 atoms): 10 s on 16 vCPUs (AMD EPYC).", "HSE06 relaxation of the host's own cell in our DFT code (9 atoms): 19 s on 8 vCPUs (AMD EPYC).", "HSE06 band edges of the host in our DFT code (9 atoms): 29 s on 8 vCPUs (Intel Xeon).", "HSE06 relaxation, with a search for lower states, in our DFT code, 15 runs (72 atoms): 14 to 37 s each on one H200.", "HSE06 relaxation, with a search for lower states, in our DFT code, 4 runs (72 atoms): 16 to 27 s each on one H100.", "DD-RSH-CAM single point, with a search for lower states, in our DFT code (72 atoms): 212 s on 8 vCPUs (AMD EPYC).", "DD-RSH-CAM relaxation, with a search for lower states, in our DFT code, 2 runs (72 atoms): 233 to 1,129 s each on 8 vCPUs (AMD EPYC, Intel Xeon).", "DD-RSH-CAM band edges of the host in our DFT code (9 atoms): 22 s on 16 vCPUs (AMD EPYC).", "DD-RSH-CAM relaxation of the host's own cell in our DFT code (9 atoms): 56 s on 8 vCPUs (AMD EPYC).", "DD-RSH-CAM band edges of the host in our DFT code (9 atoms): 30 s on 8 vCPUs (AMD EPYC).", "DD-RSH-CAM relaxation, with a search for lower states, in our DFT code, 10 runs (72 atoms): 25 to 63 s each on one H200.", "DD-RSH-CAM relaxation, with a search for lower states, in our DFT code, 10 runs (72 atoms): 22 to 86 s each on one H100.", "HSE06 single point, with a search for lower states, in our DFT code (72 atoms): 9 s on one H200.", "DD-RSH-CAM single point, with a search for lower states, in our DFT code (72 atoms): 30 s on one H100."]}